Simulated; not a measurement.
{"formula": "Sr2Ga2O5", "space_group": "Pbca", "property": "Bader charges", "method": {"name": "r²SCAN, with Bader's analysis of the density", "program": "our DFT code", "known_error": "In our tests on over 100 crystals, our DFT code's and VASP's mean charges of an element differed by 0.01 e in the median, and by about 0.3 e at most, in perchlorates, where our DFT code's match a calculation with all the electrons."}, "notes": ["Sites are numbered by element in the order of the structure's list, and are given only where an element's atoms differ by 0.05 e or more.", "A Bader charge is not an oxidation state: in a salt it's usually smaller, and in an alloy it also counts how the atoms share the space.", "Our own script averages the atoms' charges, and gives any maximum of the density on a bond between two like atoms of a non-metal or metalloid to those atoms.", "The remaining notes are on the crystal's structure and ground state.", "The measured crystal that matches it was made under high pressure, and may be only metastable at normal pressure.", "The gap in r²SCAN is typically 20 to 30% too narrow, by our tests."], "structure": {"cell": {"a": 9.647, "b": 10.71, "c": 9.982}, "sites": [["Sr", "8c", 0.0061, 0.2489, 0.0056], ["Sr", "8c", 0.2487, 0.2275, 0.2458], ["Ga", "8c", 0.0378, 0.0303, 0.7361], ["Ga", "8c", 0.2329, 0.5046, 0.9659], ["O", "8c", 0.0106, 0.6925, 0.7334], ["O", "8c", 0.0903, 0.0617, 0.3588], ["O", "8c", 0.1086, 0.5606, 0.3808], ["O", "8c", 0.1927, 0.068, 0.628], ["O", "8c", 0.2434, 0.6742, 0.9869]], "relaxed_in": "r²SCAN", "starting_structure": "a measured one from the Crystallography Open Database"}, "values": {"mean_charges_e": {"Sr": 1.61, "Ga": 1.88, "O": -1.4}, "charges_of_unlike_sites_e": {"O1": -1.42, "O2": -1.38, "O3": -1.37, "O4": -1.38, "O5": -1.43}, "mean_basin_volumes_Å3": {"Sr": 16.5, "Ga": 9.1, "O": 15.5}}, "ground_state": {"method": "r²SCAN", "program": "our DFT code", "energy_above_hull_meV_per_atom": 0, "magnetic_order": "none"}, "run_times": {"this_property": ["Our DFT code, r²SCAN single point with Bader charges (72 atoms, 36 k-points): 42 s on 16 vCPUs (AMD EPYC)."]}}